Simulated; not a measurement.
{"formula": "Li3TlPa2Se6", "space_group": "C2/m", "property": "magnetic ground state among collinear orders", "method": {"name": "r²SCAN+rVV10", "program": "dft", "known_error": "On compounds of Ce, Yb and the actinides in our tests, it told rightly whether a magnet has a net moment or is an antiferromagnet in 29 of 41, and gave moments to 30 of 43 that have no magnetic order. Its competing phases and elements may have used any of our builds. Put on one zero, their energies agreed within 0.13 meV per atom in nine of ten, but about one magnetic run in fifty ended in another state."}, "notes": ["The moments are spins alone, and a site's is that within a sphere whose radius is about 0.4 of its atom's shortest bond.", "The values with spin–orbit coupling rest on a further run, with no atom moved and the spins started along c. All the others leave it out.", "Few compounds of Pa have been made, so a missing competing phase is likelier than usual.", "A partly filled 5f shell has several states in r²SCAN, and a calculation can end in one that is up to 0.1 eV per atom above the lowest, with another gap and another ranking of the magnetic orders.", "The moments on protactinium are the spins alone, without the orbital moment, which opposes the spin and is usually as large or larger. The real moments on protactinium, and their order, may be quite different, or they may vanish.", "The fillings of the 5f orbitals in these states weren't compared, so some of the difference between them may not be a coupling of the spins.", "r²SCAN puts the filled 5f levels of protactinium too high and the empty ones too low, so the real gap may be much wider than r²SCAN's.", "With spin–orbit coupling a gap in r²SCAN+rVV10 is usually too narrow, so it needn't be nearer the real one than the gap without."], "caution": "Some of these results are doubtful; see the notes after them.", "values": {"magnetic_order": "antiferromagnetic", "kind_of_order_is_decided_in_this_method": true, "net_moment_μB_per_formula_unit": 0.0, "site_moments_μB": {"Pa": [0.94, -0.94]}, "with_spin_orbit": {"sizes_of_spin_moments_μB": {"Pa": 0.85}}, "without_it_on_the_same_k_points": {"sizes_of_spin_moments_μB": {"Pa": 0.94}}, "list_of_orders": [{"order": "the ground state's order (spins opposed in all of the Pa–Pa pairs at 4.19 Å, none at 6.67 Å, half at 7.21 Å, all at 7.37 Å and half at 7.39 Å)", "energy_meV_per_magnetic_atom": -87}, {"order": "spins opposed in all of the Pa–Pa pairs at 4.19 Å, none at 6.67 Å, half at 7.21 Å, none at 7.37 Å and half at 7.39 Å", "energy_meV_per_magnetic_atom": -87}, {"order": "spins opposed in all of the Pa–Pa pairs at 4.19 Å, all at 6.67 Å, half at 7.21 Å, none at 7.37 Å and half at 7.39 Å", "energy_meV_per_magnetic_atom": -87}, {"order": "spins opposed in all of the Pa–Pa pairs at 4.19 Å, all at 6.67 Å, half at 7.21 Å, all at 7.37 Å and half at 7.39 Å", "energy_meV_per_magnetic_atom": -87}, {"order": "parallel spins", "energy_meV_per_magnetic_atom": 0}]}, "structure": {"cell": {"a": 17.077, "b": 4.197, "c": 8.738, "beta": 98.75}, "sites": [["Li", "2a", 0, 0, 0], ["Li", "4i", 0.3453, 0, 0.7191], ["Tl", "2c", 0, 0, 0.5], ["Pa", "4i", 0.3377, 0, 0.1696], ["Se", "4i", 0.1649, 0, 0.0694], ["Se", "4i", 0.1874, 0, 0.6245], ["Se", "4i", 0.4988, 0, 0.2184]], "relaxed_in": "r²SCAN+rVV10", "starting_structure": "a calculated one from the Alexandria database"}, "ground_state": {"method": "r²SCAN+rVV10", "program": "dft", "energy_above_hull_meV_per_atom": 74}, "notes_on_the_results": {"notes": ["By their coarse meshes of k-points, the list's energies can be several meV off.", "Spins are opposed in all of the Pa–Pa pairs at 4.20 Å and in half at 4.41 Å. The spins form alternating (111) layers, 3.6 Å apart.", "This is the lowest state found from 13 collinear starts. The list's distances and energies, per Pa, are from rougher runs with fewer k-points, on the structure to which parallel spins first relaxed. With the two compared states relaxed and with the full k-points, this state lies 51 meV per Pa below parallel spins. The list leaves out further states, from 0.0 up. In the list, the state at 0 is a metal.", "The ground state's band edges weren't searched for again with spin–orbit coupling, so its gap with that may be too wide."]}}